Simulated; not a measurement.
{"formula": "Sc2ZrZn5", "space_group": "Amm2", "property": "plasma frequency and Fermi velocity", "method": {"name": "r²SCAN", "program": "The DFT code and BoltzTraP2 26.3.1", "known_error": "In our tests on 28 metals, its plasma frequencies missed the measured ones by 13% in the median and were mostly too high, most of all in the magnets Fe and FeSn, at 1.7 and 2.6 times the measured."}, "notes": ["BoltzTraP2 interpolated the bands from 257 irreducible k-points. The sums over the Fermi surface are at 300 K, without spin–orbit coupling. The plasma frequency is Drude's, unscreened. All electrons are taken to have one mean free path λ, which isn't calculated. Correlations that make electrons heavier are left out."], "caution": "The crystal's structure or ground state is in some doubt; see the notes after the results.", "values": {"plasma_frequency_eV": 3.17, "rms_fermi_velocity_1e5_m_per_s": 3.53, "resistivity_times_mean_free_path_1e-16_ohm_m2": 19.0, "lowest_plasma_frequency_eV": 2.61, "highest_plasma_frequency_eV": 3.5, "resistivity_times_mean_free_path_along_best_axis_1e-16_ohm_m2": 14.0, "resistivity_times_mean_free_path_along_worst_axis_1e-16_ohm_m2": 26.3}, "structure": {"cell": {"a": 4.528, "b": 6.458, "c": 9.452}, "sites": [["Sc", "2a", 0, 0, 0], ["Sc", "2b", 0.5, 0, 0.232], ["Zr", "2a", 0, 0, 0.5689], ["Zn", "2b", 0.5, 0, 0.7695], ["Zn", "4d", 0, 0.2139, 0.2949], ["Zn", "4e", 0.5, 0.2678, -0.0131]], "relaxed_in": "r²SCAN", "starting_structure": "a calculated one from the Open Quantum Materials Database"}, "ground_state": {"method": "r²SCAN", "program": "dft", "energy_above_hull_meV_per_atom": 82, "magnetic_order": "none"}, "notes_on_the_results": {"notes": ["The plasma frequency is 3.50 eV along b, 3.34 along c and 2.61 along a, with a root mean square of 3.17. On their own k-mesh, these sums have 0.54 states per eV and atom at the Fermi level.", "The resistivity times λ is 14.0 × 10⁻¹⁶ Ω m² along b, 20.5 along c and 26.3 along a, with a harmonic mean of 19.0.", "The remaining notes are on the crystal's structure and ground state.", "The crystal's relaxation moved far from the starting structure."]}, "run_times": {"this_property": ["r²SCAN single point with band energies (8 atoms, 336 k-points, bands at 96 k-points): 29 s on 4 vCPUs (Intel Xeon).", "r²SCAN single point with band energies, 2 runs (8 atoms, 336 k-points): 15 s (bands at 257 k-points) and 31 s (bands at 320 k-points) on 16 vCPUs (Intel Xeon).", "BoltzTraP2, band interpolation and Boltzmann transport, 2 runs (8 atoms, 4 bands): 4 s (96 irreducible k-points) and 4 s (257 irreducible k-points) on 4 vCPUs (AMD EPYC).", "Together these used 15 vCPU-minutes."]}}